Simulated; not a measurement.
{"formula": "Ca2PdAs2", "space_group": "C2/m", "property": "optical response and colour of a metal", "method": {"name": "r²SCAN", "program": "dft", "known_error": "In our tests on 21 metals, its reflectance near 633 nm missed the measured one by 4 percentage points in the median, but by 19 to 28 in copper, TiN and AuAl₂, and in an earlier test by 38 in VN."}, "notes": ["The spectrum is that of independent particles, without local fields or spin–orbit coupling. The free electrons' damping isn't calculated, but taken as 0.1 eV. The transitions between bands are smeared by 0.1 eV, and their lifetimes, which would smooth peaks and dips, are left out.", "A reflectance is a flat surface's at normal incidence, and the colour is that of its mirror reflection in daylight. They and ε are means over polarisations. The film is free-standing and has that mean ε, and the sunlight is AM1.5G. The sphere is far smaller than the wavelength, and a value for a range is a mean over photon energy. The dip is the lowest clear local minimum from 390 to 750 nm, and its place is only rough.", "The lowest plasmon is taken as the first energy at which ε₁ rises through zero with an ε₂ under 2, or under 5 if that zero is sharp. The strongest peak of energy loss can lie far higher. Over 8 eV ε₁ often grazes zero, so the plasmon can be many eV wide, and another zero could have counted. Its energy hasn't been tested against measurement."], "values": {"unscreened_plasma_energy_of_free_electrons_eV": 1.78, "least_unscreened_plasma_energy_over_polarisations_eV": 1.44, "polarisation_of_plasmon_and_onset": "in the direction in which the crystal conducts best", "lowest_plasmon_eV": 14.32, "interband_onset_eV": null, "reflectance_percent": {"450 nm": 39, "550 nm": 42, "633 nm": 40, "650 nm": 40}, "permittivity_at_633_nm": {"ε1": 11, "ε2": 12}, "dip_in_reflectance": {"wavelength_nm": 430, "reflectance_percent": 38}, "interband_ε2": {"0.5 eV": 1.6, "0.75 eV": 1.5, "1 eV": 8.0, "1.25 eV": 8.0, "1.5 eV": 11, "2 eV": 12, "3 eV": 12, "5 eV": 7.6}, "colour_CIELAB": {"L*": 71, "a*": -3, "b*": 2, "C*": 4}, "sunlight_absorbed_by_an_opaque_piece_percent": 61, "daylight_through_a_10_nm_film_percent": 32, "width_of_hyperbolic_range_eV": 0.02, "absorption_of_a_small_sphere_in_water_um2_per_um3": {"400 to 700 nm": 12, "700 to 1350 nm": 3.5}, "mean_interband_ε2_from_800_to_2500_nm": 6.0}, "structure": {"cell": {"a": 10.58, "b": 4.385, "c": 10.83, "beta": 117.16}, "sites": [["Ca", "4i", 0.0904, 0, 0.3999], ["Ca", "4i", 0.2981, 0, 0.8596], ["Pd", "4i", 0.4339, 0, 0.1866], ["As", "4i", 0.0333, 0, 0.9034], ["As", "4i", 0.3734, 0, 0.3891]], "relaxed_in": "r²SCAN", "starting_structure": "a calculated one from the Alexandria database"}, "ground_state": {"method": "r²SCAN", "program": "dft", "energy_above_hull_meV_per_atom": 53, "magnetic_order": "none"}, "notes_on_the_results": {"notes": ["The free electrons' plasma energy is 1.78 eV (2.0 along b, 1.8 at 13° from c and 1.4 at 14° from a). The plasmon is given for light polarised in the direction in which the crystal conducts best. That polarisation's ε₁ first rises through zero at 0.57 eV, but with an ε₂ of 4.6 that is too damped to count as a plasmon. With such a loss a zero counts only if its width is under a fifth of its energy, and this one's width is 0.20 eV, which depends on the assumed damping. The lowest zero that is sharp, or has little loss, is the plasmon at 14.32 eV.", "Up to 8 eV, the mean ε₂ of the transitions between bands has a local peak of 14 at 2.4 eV. For light polarised in the direction in which the crystal conducts best, the ε₂ of the transitions between bands is already over 1 at 0.3 eV, the lowest energy that is looked at, so no onset is given. A clear window, in which it stays under 1 just above the plasmon, is looked for only where the plasmon lies under 5 eV.", "At 633 nm, by axis, ε is 9.5 + 16i at 16° from c, 11 + 5.8i along b and 11 + 15i at 11° from a. Depending on the polarisation, the reflectance runs from 33 to 47%, a contrast of 14 points.", "The absorption of a small sphere of it in water has no strong, clear peak between 0.5 and 5 eV, but rises to 53 μm² per μm³ by 5 eV. The sphere's plasmon needs ε₁ near −3.5 and a small ε₂.", "From 5.36 eV to 6.02 eV, ε₁ is negative for one polarisation and positive for another, and that is the widest of several such stretches. But to count as hyperbolic it has to be larger in size than ε₂ in both, and no such range is 0.05 eV wide. Within that stretch it comes nearest at 5.68 eV, where ε is −1.5 + 6.4i perpendicular to the ab plane and 0.72 + 6.4i along b."]}, "run_times": {"this_property": ["r²SCAN single point with independent-particle optics (10 atoms, 288 k-points, 144-point k-mesh for the optics, 163 bands, k·p interpolation between the k-points): 47 s on 16 vCPUs (AMD EPYC)."]}}